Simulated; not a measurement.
{"formula": "AgCu2PS4", "space_group": "I-42m", "property": "Bader charges", "method": {"name": "r²SCAN, with Bader's analysis of the density", "program": "our DFT code", "known_error": "In our tests on over 100 crystals, our DFT code's and VASP's mean charges of an element differed by 0.01 e in the median, and by about 0.3 e at most, in perchlorates, where our DFT code's match a calculation with all the electrons."}, "notes": ["A Bader charge is not an oxidation state: in a salt it's usually smaller, and in an alloy it also counts how the atoms share the space.", "Our own script averages the atoms' charges, and gives any maximum of the density on a bond between two like atoms of a non-metal or metalloid to those atoms.", "The remaining notes are on the crystal's structure and ground state.", "r²SCAN puts Cu's and Ag's filled d levels too high, so such a compound's gap is typically 0.6 to 1.1 eV too narrow, and can close."], "values": {"mean_charges_e": {"Ag": 0.47, "Cu": 0.56, "P": 1.32, "S": -0.73}, "mean_basin_volumes_Å3": {"Ag": 20.4, "Cu": 13.5, "P": 11.3, "S": 22.2}}, "structure": {"cell": {"a": 5.503, "c": 9.73}, "sites": [["Ag", "2a", 0, 0, 0], ["Cu", "4d", 0, 0.5, 0.25], ["P", "2b", 0, 0, 0.5], ["S", "8i", 0.2139, 0.2139, 0.3722]], "relaxed_in": "r²SCAN", "starting_structure": "a calculated one from the Alexandria database"}, "ground_state": {"method": "r²SCAN", "program": "our DFT code", "energy_above_hull_meV_per_atom": 0, "magnetic_order": "none"}, "run_times": {"this_property": ["Our DFT code, r²SCAN single point with Bader charges (8 atoms, 245 k-points): 15 s on 4 vCPUs (AMD EPYC)."]}}